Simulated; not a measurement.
{"formula": "PdAuV2S4", "space_group": "P-3m1", "property": "magnetic ground state among collinear orders", "method": {"name": "r²SCAN", "program": "dft", "known_error": "On metals of V to Ni other than oxides and halides in our tests, it told rightly whether a magnet has a net moment or is an antiferromagnet in 82 of 96, made strong magnets' net moments 14% too large on average, and gave moments to 13 of 22 that have no magnetic order. Its competing phases and elements may have used any of our builds. Put on one zero, their energies agreed within 0.13 meV per atom in nine of ten, but about one magnetic run in fifty ended in another state."}, "notes": ["The moments are spins alone, and a site's is that within a sphere whose radius is about 0.4 of its atom's shortest bond.", "The values with spin–orbit coupling rest on a further run, with no atom moved and the spins started along c. All the others leave it out.", "Plain r²SCAN's moments in the antiferromagnetic metals that we tested were about right where the measured ones are large, but 1 to 2 μB too high where those are about 2 μB or less. Plain r²SCAN also gives moments, small or large, to many metals that have no magnetic order.", "Without a U, r²SCAN can turn an insulating sulfide or selenide with moments into a metal, as r²SCAN did GaV₄S₈ in our tests, though most such metals had no gap in HSE06 either."], "caution": "Some of these results are doubtful; see the notes after them.", "values": {"magnetic_order": "antiferromagnetic", "kind_of_order_is_decided_in_this_method": false, "net_moment_μB_per_formula_unit": 0.0, "site_moments_μB": {"V": [0.47, -0.47]}, "with_spin_orbit": {"sizes_of_spin_moments_μB": {"V": 0.45}, "net_spin_moment_μB_per_formula_unit": 0.0}, "without_it_on_the_same_k_points": {"sizes_of_spin_moments_μB": {"V": 0.44}, "net_spin_moment_μB_per_formula_unit": 0.08}, "list_of_orders": [{"order": "the ground state's order (spins opposed in 2/3 of the V–V pairs at 3.17 Å, 2/3 at 5.50 Å, 1/3 at 7.69 Å and 2/3 at 7.77 Å)", "energy_meV_per_magnetic_atom": -1.2}, {"order": "spins opposed in 2/3 of the V–V pairs at 3.17 Å, 2/3 at 5.50 Å, 1/3 at 7.69 Å and 1/3 at 7.77 Å (0.4 μB on V)", "energy_meV_per_magnetic_atom": -1.2}, {"order": "spins opposed in 2/3 of the V–V pairs at 3.17 Å, 2/3 at 5.50 Å, 2/3 at 7.69 Å and 1/3 at 7.77 Å", "energy_meV_per_magnetic_atom": -1.0}, {"order": "spins opposed in 2/3 of the V–V pairs at 3.17 Å, 2/3 at 5.50 Å, 2/3 at 7.69 Å and 2/3 at 7.77 Å (0.4 μB on V)", "energy_meV_per_magnetic_atom": -0.9}, {"order": "parallel spins (0.1 μB on V)", "energy_meV_per_magnetic_atom": 0}]}, "structure": {"cell": {"a": 3.188, "c": 15.001}, "sites": [["Pd", "1a", 0, 0, 0], ["Au", "1b", 0, 0, 0.5], ["V", "2d", "1/3", "2/3", 0.2486], ["S", "2c", 0, 0, 0.1523], ["S", "2c", 0, 0, 0.3443]], "relaxed_in": "r²SCAN", "starting_structure": "a calculated one from the Open Quantum Materials Database"}, "ground_state": {"method": "r²SCAN", "program": "dft", "energy_above_hull_meV_per_atom": 70}, "notes_on_the_results": {"notes": ["By their coarse meshes of k-points, the list's energies can be several meV off.", "The magnetic order is undecided, since the lowest states are too close to rank with confidence. The values are for one of them. Spins are opposed in 2/3 of the V–V pairs at 3.19 Å. The spins form alternating (101) layers, 2.7 Å apart. DFT often gives a metal weak moments that the real one lacks, so this one's may not be real.", "This is the lowest state found from 11 collinear starts. The list's distances and energies, per V, are from rougher runs with fewer k-points, on the structure relaxed from parallel spins. With the two compared states relaxed and with the full k-points, this state lies 1.9 meV per V below the state without moments. The list leaves out further states, from −0.3 up.", "In its magnetic order, a distortion shifts atoms by up to 0.01 Å, which is averaged out in the structure that is given."]}}